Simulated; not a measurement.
{"formula": "CaPdP2O7", "space_group": "Imma", "property": "phonon spectrum", "method": {"name": "harmonic phonons by finite displacements in r²SCAN", "program": "The DFT code for the forces and phonopy 4.13 for the interpolation, with our own scripts for the force constants and sums", "known_error": "In our tests of r²SCAN on insulators without moments, the highest optical frequency at Γ, without any longitudinal shift, was typically 1.3% from the measured one (91 crystals) and the entropy at 298 K 1.2% (62), with nine in ten within about 6 and 4%, but one soft polar mode was 30% too low."}, "notes": ["The force constants are from frozen waves at 5 distinct wavevectors, on a superlattice that is at least 11 Å across.", "The LO–TO splitting is from Born charges and ε∞ found by perturbation theory with r²SCAN.", "The optical frequencies at Γ are without the shift of the longitudinal modes.", "The sums over the modes are given whether or not the crystal survives to each temperature, and leave out anharmonicity and thermal expansion.", "An instability between the calculated wavevectors could be missed, as could a weak one to a uniform strain.", "The Debye temperature is that of a Debye spectrum with the same mean frequency, and can lie far from the usual one, which rests on the sound waves.", "The dispersion's lines are in the reciprocal axes of the conventional cell, and run from Γ up to the wave that doubles the primitive cell. A point with * is interpolated, which is least sure for the lowest branches, and can make a real mode imaginary. At ζ = 0 the longitudinal modes have their shift for that direction.", "Wavevectors q are in the reciprocal axes of the conventional cell. After ≡ comes the shortest equivalent one."], "caution": "The crystal's structure or ground state is in some doubt; see the notes after the results.", "values": {"has_imaginary_modes": false, "highest_frequency_cm-1": 1277, "optical_frequencies_at_gamma_cm-1": [60, 107, 123, 128, 128, 129, 140, 150, 152, 181, 182, 187, 188, 192, 193, 221, 224, 230, 236, 245, 282, 288, 289, 295, 302, 306, 314, 353, 368, 369, 403, 408, 423, 461, 471, 482, 482, 506, 525, 550, 584, 596, 597, 611, 618, 639, 650, 734, 762, 891, 894, 965, 973, 974, 980, 982, 984, 1007, 1050, 1215, 1220, 1228, 1244], "highest_longitudinal_frequency_at_gamma_cm-1": 1277, "frequencies_at_zone_boundary_cm-1": {"q = (0, 0, 1) ≡ (0, 1, 0)": [42, 50, 72, 76, 84, 90, 115, 122, 136, 153, 157, 169, 178, 180, 195, 202, 205, 213, 214, 219, 223, 236, 242, 269, 271, 294, 306, 316, 322, 334, 335, 360, 368, 411, 425, 427, 457, 463, 471, 500, 505, 526, 558, 569, 589, 593, 603, 647, 651, 655, 749, 756, 890, 904, 958, 976, 980, 982, 983, 988, 1014, 1052, 1205, 1229, 1241, 1269], "q = (0, 1/2, 1/2)": [57, 67, 70, 71, 86, 102, 111, 130, 131, 132, 157, 162, 168, 184, 185, 185, 199, 223, 227, 234, 234, 245, 250, 251, 259, 298, 304, 314, 314, 328, 355, 357, 377, 396, 410, 414, 458, 481, 483, 487, 514, 518, 566, 575, 592, 596, 608, 621, 650, 660, 742, 760, 893, 896, 965, 974, 981, 983, 984, 1002, 1009, 1047, 1209, 1222, 1244, 1277], "q = (1/2, 0, 1/2)": [64, 71, 88, 92, 102, 118, 123, 132, 147, 151, 158, 160, 176, 186, 187, 187, 201, 210, 213, 224, 231, 245, 248, 249, 290, 290, 303, 312, 317, 327, 340, 347, 392, 401, 407, 407, 460, 461, 469, 493, 518, 519, 575, 579, 591, 606, 609, 621, 640, 648, 743, 755, 887, 889, 963, 974, 980, 981, 991, 1000, 1044, 1053, 1209, 1225, 1229, 1253], "q = (1/2, 1/2, 0)": [79, 79, 81, 81, 114, 114, 118, 118, 157, 157, 164, 164, 169, 169, 193, 193, 210, 210, 221, 221, 238, 238, 245, 245, 296, 296, 299, 299, 331, 331, 336, 336, 400, 400, 405, 405, 461, 461, 485, 485, 522, 522, 570, 570, 596, 596, 621, 621, 643, 643, 749, 749, 889, 889, 968, 968, 988, 988, 995, 995, 1055, 1055, 1221, 1221, 1234, 1234]}, "dispersion_cm-1": {"(ζ, 0, 0)": {"ζ = 0": [0, 0, 0, 79, 107, 123, 128, 129, 140, 150, 152, 164, 181, 182, 188, 190, 192, 193, 221, 224, 236, 245, 263, 284, 288, 289, 295, 302, 306, 314, 353, 368, 369, 403, 408, 423, 461, 471, 482, 482, 509, 525, 550, 584, 597, 607, 611, 618, 639, 650, 734, 762, 891, 894, 965, 973, 974, 982, 984, 1007, 1050, 1075, 1215, 1220, 1228, 1244], "ζ = 1/2*": [70, 75, 82, 104, 105, 105, 123, 125, 145, 155, 164, 168, 179, 180, 190, 192, 204, 210, 222, 224, 235, 237, 237, 251, 294, 295, 299, 309, 313, 328, 339, 344, 400, 401, 405, 407, 461, 462, 473, 493, 521, 522, 564, 579, 587, 605, 611, 630, 639, 645, 743, 754, 888, 889, 965, 972, 987, 988, 990, 1003, 1043, 1066, 1216, 1225, 1233, 1234], "ζ = 1": [42, 50, 72, 76, 84, 90, 115, 122, 136, 153, 157, 169, 178, 180, 195, 202, 205, 213, 214, 219, 223, 236, 242, 269, 271, 294, 306, 316, 322, 334, 335, 360, 368, 411, 425, 427, 457, 463, 471, 500, 505, 526, 558, 569, 589, 593, 603, 647, 651, 655, 749, 756, 890, 904, 958, 976, 980, 982, 983, 988, 1014, 1052, 1205, 1229, 1241, 1269]}, "(0, ζ, 0)": {"ζ = 0": [0, 0, 0, 60, 107, 123, 128, 128, 129, 140, 150, 152, 182, 187, 188, 192, 193, 198, 221, 224, 230, 245, 270, 282, 288, 289, 295, 302, 306, 314, 354, 369, 373, 403, 408, 423, 461, 471, 482, 501, 506, 525, 550, 584, 596, 597, 611, 639, 650, 655, 734, 762, 894, 906, 965, 974, 980, 982, 984, 986, 1007, 1050, 1215, 1220, 1244, 1267], "ζ = 1/2*": [29, 43, 68, 76, 95, 99, 106, 120, 126, 145, 159, 167, 179, 188, 196, 198, 201, 204, 209, 218, 227, 241, 256, 279, 283, 288, 304, 305, 312, 325, 346, 367, 368, 407, 417, 424, 459, 470, 475, 500, 505, 525, 553, 580, 588, 594, 608, 645, 650, 655, 742, 759, 892, 905, 961, 975, 980, 982, 983, 987, 1010, 1051, 1206, 1228, 1242, 1268], "ζ = 1": [42, 50, 72, 76, 84, 90, 115, 122, 136, 153, 157, 169, 178, 180, 195, 202, 205, 213, 214, 219, 223, 236, 242, 269, 271, 294, 306, 316, 322, 334, 335, 360, 368, 411, 425, 427, 457, 463, 471, 500, 505, 526, 558, 569, 589, 593, 603, 647, 651, 655, 749, 756, 890, 904, 958, 976, 980, 982, 983, 988, 1014, 1052, 1205, 1229, 1241, 1269]}, "(0, 0, ζ)": {"ζ = 0": [0, 0, 0, 60, 107, 123, 128, 128, 129, 140, 152, 152, 181, 184, 187, 188, 192, 193, 221, 230, 230, 236, 245, 282, 288, 289, 295, 306, 314, 328, 353, 368, 369, 408, 416, 423, 461, 482, 482, 489, 506, 525, 550, 584, 596, 597, 611, 618, 650, 650, 741, 762, 891, 894, 965, 973, 980, 982, 984, 1007, 1010, 1050, 1215, 1228, 1244, 1277], "ζ = 1/2*": [44, 47, 75, 87, 95, 106, 116, 121, 130, 136, 161, 163, 171, 181, 187, 188, 201, 217, 222, 230, 233, 237, 253, 258, 258, 303, 309, 315, 315, 318, 356, 358, 378, 392, 415, 416, 460, 473, 482, 492, 514, 518, 569, 571, 585, 599, 606, 633, 647, 656, 741, 763, 891, 898, 963, 977, 981, 983, 984, 999, 1012, 1047, 1207, 1230, 1238, 1276], "ζ = 1": [42, 50, 72, 76, 84, 90, 115, 122, 136, 153, 157, 169, 178, 180, 195, 202, 205, 213, 214, 219, 223, 236, 242, 269, 271, 294, 306, 316, 322, 334, 335, 360, 368, 411, 425, 427, 457, 463, 471, 500, 505, 526, 558, 569, 589, 593, 603, 647, 651, 655, 749, 756, 890, 904, 958, 976, 980, 982, 983, 988, 1014, 1052, 1205, 1229, 1241, 1269]}}, "density_of_states": {"bin_width_cm-1": 100, "percent_of_modes": [7, 17, 15, 11, 10, 8, 7, 3, 3, 8, 4, 0, 6]}, "mean_frequency_cm-1": 485, "mean_frequency_by_element_cm-1": {"Ca": 190, "Pd": 196, "P": 629, "O": 528}, "debye_temperature_of_the_mean_frequency_K": 931, "widest_gap_cm-1": 130, "branch_groups": [{"branches": 36, "range_cm-1": [0, 427], "kinetic_energy_percent": {"O": 55, "Ca": 16, "Pd": 16, "P": 13}}, {"branches": 6, "range_cm-1": [457, 526], "kinetic_energy_percent": {"O": 81, "P": 17}}, {"branches": 8, "range_cm-1": [550, 660], "kinetic_energy_percent": {"O": 83, "P": 14}}, {"branches": 2, "range_cm-1": [734, 763], "kinetic_energy_percent": {"O": 57, "P": 43}}, {"branches": 2, "range_cm-1": [887, 906], "kinetic_energy_percent": {"O": 79, "P": 21}}, {"branches": 8, "range_cm-1": [958, 1075], "kinetic_energy_percent": {"O": 71, "P": 29}}, {"branches": 4, "range_cm-1": [1205, 1277], "kinetic_energy_percent": {"O": 61, "P": 39}}], "zero_point_energy_meV_per_atom": 90.3, "vibrational_free_energy_meV_per_atom": {"50 K": 90, "100 K": 89, "200 K": 81, "298 K": 66, "600 K": -9, "1000 K": -160}, "vibrational_entropy_J_per_K_mol_atoms": {"50 K": 1.2, "100 K": 4.3, "200 K": 11.0, "298 K": 16.8, "600 K": 30.2, "1000 K": 41.8}, "isochoric_heat_capacity_J_per_K_mol_atoms": {"50 K": 2.6, "100 K": 6.8, "200 K": 12.7, "298 K": 16.4, "600 K": 21.6, "1000 K": 23.6}, "isochoric_specific_heat_at_298_K_J_per_g_K": 0.562, "mean_on_site_force_constant_N_per_m": {"Ca": 102, "Pd": 348, "P": 990, "O": 364}, "rms_displacement_along_one_axis_at_298_K_Å": {"Ca": 0.096, "Pd": 0.076, "P": 0.08, "O": 0.1}, "rms_displacement_along_one_axis_at_0_K_Å": {"Ca": 0.051, "Pd": 0.035, "P": 0.042, "O": 0.058}, "rms_displacement_by_axis_at_298_K_Å": {"Ca": {"a": 0.11, "b": 0.092, "c": 0.083}, "Pd": {"a": 0.076, "b": 0.077, "c": 0.076}, "P": {"a": 0.085, "b": 0.08, "c": 0.073}, "O": {"a": 0.109, "b": 0.096, "c": 0.094}}}, "structure": {"cell": {"a": 5.873, "b": 12.963, "c": 7.26}, "sites": [["Ca", "4a", 0, 0, 0], ["Pd", "4c", 0.25, 0.25, 0.25], ["P", "8h", 0, 0.1398, 0.5616], ["O", "4e", 0, 0.25, 0.6632], ["O", "8h", 0, 0.0574, 0.7031], ["O", "16j", 0.2192, 0.1374, 0.4434]], "relaxed_in": "r²SCAN", "starting_structure": "a calculated one from the Materials Cloud three-dimensional crystals database, as copied in the data set Massive Atomic Diversity"}, "ground_state": {"method": "r²SCAN", "program": "dft", "energy_above_hull_meV_per_atom": 0, "magnetic_order": "none"}, "notes_on_the_results": {"notes": ["The zone's boundary is listed only where a wave doubles the cell. The softest mode there has 65% of its kinetic energy on O and 30% on P. O moves furthest.", "The remaining notes are on the crystal's structure and ground state.", "In our tests on compounds of Rh, Ir, Pd, Pt or Au with oxygen or a halogen, so narrow a gap in r²SCAN was typically 45 to 65% narrower than HSE06's, which may itself be too wide."]}, "run_times": {"this_property": ["r²SCAN single point, 93 runs: from 10 s (22 atoms, 256 k-points) to 2.5 min (44 atoms, 128 k-points) on 16 vCPUs, summing to 1.8 h.", "r²SCAN DFPT permittivity and Born charges with their ground state (22 atoms, 135 k-points, further k-points of its own for the field's response): 2.7 min on 16 vCPUs (AMD EPYC).", "phonopy, phonon spectrum and thermal properties from given force constants (22 atoms): 10 s on 4 vCPUs (AMD EPYC).", "phonopy, phonon density of states from given force constants (22 atoms): 6 s on 4 vCPUs (AMD EPYC).", "phonopy, phonon dispersion from given force constants (22 atoms): 2 s on 4 vCPUs (AMD EPYC).", "Together these used 30 vCPU-hours."]}}